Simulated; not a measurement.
{"material": "amorphous SiO₂/largely crystalline HfO₂ with an oxide layer of 50% Ca and 50% Mg, at 10.9×10¹⁴ cations/cm²", "family": "thinner and thicker dipole layers between amorphous silica and largely crystalline hafnia", "design": {"dopant": "Ca", "codopant": "Mg", "share": 50, "cations": 12}, "added_cations_1e14_per_cm2": {"Ca": 5.44, "Mg": 5.44}, "method": "Learned potentials made this structure. NEP89 quenched the two films, and PET-MAD relaxed them, and then, with every mass set to 25 u, melted the middle of the stack at 5000 K, held it at 3200 K for 4.5 ps, cooled it to 1400 K in 9 ps and then to 100 K, and relaxed it. r²SCAN at 500 eV (PAW, Γ point, dipole correction) then relaxed it for up to 12 steps, towards 0.12 eV/Å. Atoms tagged 0 stayed where the potentials put them, and those tagged 2 moved as one body. The undoped stacks' and crystalline oxides' values were calculated beforehand in the DFT code, with the same PAW files. A threshold shift is the vacuum step of a blank, which is the same stack with a layer of HfO₂, less this stack's. The blank's layer has as many cations as this one. What HSE06 adds to the blank is taken from a blank with eight. No cell was tested for whether bonds still join the silica to the hafnia.", "check_against_measurements": "At this dose the method failed its check. With La, Al and Y, mean shifts from the blank were 0.37 V off, where predicting no shift gives 0.29, though the three came out in the measured order. From the stack with no layer, which wasn't the check's zero, they were 0.20 V off. The measured values were interpolated or scaled from other doses, and the other elements and quantities are unchecked at this one. No measured shift was compared for Ca. Measured with Mg alone, in other stacks: −0.2 V (Ritzenthaler et al., ICICDT 2015) and −0.5 V (Sato et al., VLSI Symposium 2008), both at unknown doses.", "limits": "There is no silicon channel, gate metal or fixed charge, and the layer was put at the interface by hand. The potentials have no explicit long-range electrostatics. PET-MAD's energies favour large dipoles more than r²SCAN's do, so it probably exaggerates differences between layers. The slab's free faces can set its gap. The melt's height is fixed by an assumed volume for each oxide, which the added thickness mostly repeats.", "note": "This is one small glass. Its step scatters from glass to glass by 0.6 to 1.2 V, depending on the layer, so only the mean of many is a prediction. A state's shares are as the DFT code divides it among the atoms, and another division would give other shares.", "zero_of_the_shifts": "The blank only adds HfO₂ to HfO₂, which should shift nothing, yet its vacuum step lies 0.41 ± 0.05 V from that of the stack with no layer, for an unknown cause. So the zero of these shifts is unsure by about that much, and those from the blank were mostly more negative than the measured ones.", "threshold_shift_of_all_cells_V": {"mean": -1.0, "standard_error": 0.08, "cells": 127, "mean_from_the_stack_with_no_layer": -0.579}, "r2SCAN": {"vacuum_step_hafnia_less_silica_eV": 0.087, "slab_gap_eV": 3.284, "highest_filled_state_shares": {"O": 0.95, "Si": 0.01, "Hf": 0.02, "Mg": 0.01, "Ca": 0.01}, "lowest_empty_state_shares": {"O": 0.63, "Si": 0.22, "Hf": 0.01, "Mg": 0.04, "Ca": 0.11}, "threshold_shift_V": -1.958, "largest_force_left_eV_per_angstrom": 0.074, "dopants": {"Ca": {"effective_coordination_number": 4.53, "oxygen_bond_angstrom": 2.329, "share_of_its_oxygens_on_Si": 0.6, "share_of_its_oxygens_on_Hf": 0.44}, "Mg": {"effective_coordination_number": 4.04, "oxygen_bond_angstrom": 1.998, "share_of_its_oxygens_on_Si": 0.38, "share_of_its_oxygens_on_Hf": 0.67}}, "Si_O_Si_bridges": 41, "oxygens_on_one_Si": 14, "O_O_bonds": 0}, "structure_from_the_learned_potentials": {"cell_angstrom": [10.5, 10.5, 29.0], "elements": "O Si Si O Si Si O O O O O O O O Si Si O Si O O Si O Si O O O O O O O O O Si Si Si Si O Si O O O O O O O O O Si Si Si O O Si O Si Si Si O O Si O Si O O O O O O O O Si O O O O Hf O Hf Hf O O Hf O O Hf O O O O O O O O O Hf O O O O Hf Hf O Hf Hf Hf O O Hf O Hf O O Hf Hf Hf O Hf O Hf Hf O Hf O O O O O O O O O O O O Hf O O Hf O O Hf Hf O O O Mg Ca Ca Mg O O Mg O O O Mg Ca O Mg O O O O Mg Ca Ca Ca O", "tags": "001111010100100111101010100001111000001110011111100001000101111000001001212112212111211222221112121212211222212222211212111111122121111222211212111111111111111111111111", "positions_angstrom": [[3.792, 8.636, 7.554], [7.759, 6.128, 5.821], [9.67, 1.294, 9.399], [4.941, 9.92, 12.194], [10.443, 8.843, 8.832], [2.195, 9.429, 11.031], [2.529, 9.743, 5.625], [4.5, 5.092, 9.778], [0.84, 8.974, 7.428], [9.694, 7.355, 8.943], [9.82, 1.981, 7.957], [0.315, 0.647, 5.937], [0.946, 8.799, 10.106], [5.934, 2.507, 5.531], [5.158, 8.145, 8.295], [9.856, 7.09, 13.722], [9.06, 6.762, 12.354], [3.17, 1.116, 8.981], [9.192, 6.375, 15.049], [5.305, 6.587, 7.913], [0.755, 1.339, 12.0], [7.894, 6.068, 7.432], [5.213, 4.891, 11.241], [7.062, 10.428, 5.485], [6.37, 3.065, 9.299], [6.581, 5.103, 5.373], [7.075, 1.338, 7.683], [5.059, 8.904, 5.248], [7.426, 7.683, 5.412], [5.278, 8.549, 9.846], [2.731, 8.115, 11.724], [6.167, 0.61, 10.233], [7.66, 3.601, 10.089], [0.003, 4.905, 5.96], [1.467, 10.311, 6.71], [2.9, 5.617, 5.754], [6.392, 8.9, 7.553], [5.436, 4.038, 5.838], [6.758, 4.112, 11.399], [5.485, 6.215, 12.055], [8.578, 2.247, 10.238], [0.161, 3.307, 5.807], [8.515, 2.015, 5.634], [7.32, 9.073, 11.51], [1.58, 10.448, 12.159], [1.692, 4.73, 10.704], [2.98, 2.487, 9.833], [6.054, 2.613, 15.134], [6.07, 1.536, 8.895], [7.073, 1.446, 6.064], [10.377, 5.223, 7.559], [4.625, 1.343, 8.262], [3.629, 8.592, 5.918], [8.589, 4.853, 9.579], [6.535, 8.962, 5.914], [9.963, 1.967, 6.336], [4.356, 5.309, 8.178], [4.021, 3.862, 11.873], [9.2, 5.596, 5.239], [2.547, 3.479, 11.047], [3.094, 10.36, 10.008], [5.909, 9.603, 10.953], [9.482, 10.172, 9.071], [1.372, 5.433, 5.286], [4.016, 4.548, 5.167], [2.956, 5.472, 7.379], [5.168, 4.098, 7.453], [2.117, 0.875, 7.783], [4.678, 2.904, 14.313], [3.246, 7.139, 5.346], [9.157, 5.873, 8.412], [6.974, 4.049, 15.242], [4.307, 7.32, 23.833], [1.942, 4.107, 15.576], [0.81, 10.134, 23.788], [6.193, 10.16, 19.618], [4.327, 9.381, 20.192], [0.809, 3.515, 22.298], [4.31, 8.766, 22.311], [8.012, 5.535, 18.537], [6.061, 4.93, 21.817], [2.37, 4.577, 19.551], [6.855, 6.568, 16.436], [0.516, 0.667, 19.559], [4.308, 3.514, 22.3], [3.33, 0.698, 18.163], [0.447, 0.822, 16.153], [6.061, 10.18, 21.827], [0.808, 4.88, 23.773], [7.807, 10.134, 23.788], [7.811, 4.881, 23.773], [2.559, 4.928, 21.817], [8.148, 3.525, 20.217], [5.962, 9.308, 17.842], [2.462, 10.127, 19.631], [7.806, 2.076, 23.829], [9.888, 8.742, 17.886], [7.806, 7.321, 23.832], [4.114, 3.707, 20.101], [6.058, 6.176, 23.403], [9.539, 9.54, 19.653], [4.307, 2.074, 23.831], [0.809, 8.768, 22.313], [8.429, 5.271, 16.567], [10.254, 9.399, 15.967], [2.56, 2.4, 22.016], [9.559, 7.653, 22.022], [7.809, 8.767, 22.312], [9.558, 10.18, 21.832], [4.475, 2.408, 18.115], [6.058, 7.653, 22.02], [2.558, 10.181, 21.829], [9.558, 6.175, 23.403], [9.557, 0.933, 23.412], [2.558, 6.176, 23.403], [0.882, 8.72, 20.15], [9.662, 4.97, 19.468], [0.809, 2.076, 23.828], [9.558, 2.048, 19.776], [6.058, 0.929, 23.41], [5.651, 1.878, 16.502], [1.14, 7.364, 18.196], [2.673, 5.988, 18.119], [2.541, 8.79, 18.157], [0.654, 3.522, 20.23], [8.251, 9.629, 15.67], [8.294, 0.615, 19.298], [9.558, 2.401, 22.018], [4.313, 10.132, 23.785], [9.797, 3.174, 18.154], [4.31, 4.88, 23.774], [0.996, 7.756, 16.157], [0.776, 6.084, 19.825], [9.752, 3.762, 15.62], [6.587, 8.509, 15.986], [9.56, 4.928, 21.816], [6.057, 2.401, 22.017], [7.807, 3.515, 22.299], [2.559, 7.654, 22.021], [2.281, 3.196, 18.049], [0.715, 2.785, 16.654], [2.559, 0.931, 23.411], [7.762, 8.793, 20.215], [0.809, 7.32, 23.832], [1.877, 2.553, 12.265], [4.052, 9.602, 17.178], [8.732, 3.193, 13.772], [6.157, 4.739, 19.495], [7.185, 7.268, 12.288], [4.966, 4.275, 17.604], [4.056, 5.783, 14.79], [3.239, 4.166, 14.06], [6.532, 7.652, 14.077], [0.8, 6.335, 13.599], [9.995, 8.714, 13.977], [3.551, 5.134, 16.602], [0.947, 6.645, 11.355], [0.45, 1.416, 10.375], [0.728, 5.763, 15.521], [4.726, 9.022, 15.492], [6.95, 1.715, 14.026], [5.722, 1.546, 19.341], [10.311, 5.702, 17.467], [5.972, 5.812, 14.812], [4.182, 7.947, 13.555], [5.066, 1.602, 12.554], [8.264, 10.208, 13.381], [9.933, 1.443, 12.885]]}, "structure_after_r2SCAN": {"cell_angstrom": [10.5, 10.5, 29.0], "elements": "O Si Si O Si Si O O O O O O O O Si Si O Si O O Si O Si O O O O O O O O O Si Si Si Si O Si O O O O O O O O O Si Si Si O O Si O Si Si Si O O Si O Si O O O O O O O O Si O O O O Hf O Hf Hf O O Hf O O Hf O O O O O O O O O Hf O O O O Hf Hf O Hf Hf Hf O O Hf O Hf O O Hf Hf Hf O Hf O Hf Hf O Hf O O O O O O O O O O O O Hf O O Hf O O Hf Hf O O O Mg Ca Ca Mg O O Mg O O O Mg Ca O Mg O O O O Mg Ca Ca Ca O", "tags": "001111010100100111101010100001111000001110011111100001000101111000001001212112212111211222221112121212211222212222211212111111122121111222211212111111111111111111111111", "positions_angstrom": [[3.792, 8.636, 7.554], [7.759, 6.128, 5.821], [9.695, 1.286, 9.401], [5.043, 9.864, 12.179], [10.458, 8.839, 8.841], [2.263, 9.38, 11.001], [2.529, 9.743, 5.625], [4.504, 5.062, 9.764], [0.84, 8.974, 7.428], [9.693, 7.36, 8.919], [9.82, 1.981, 7.957], [0.315, 0.647, 5.937], [0.978, 8.782, 10.094], [5.934, 2.507, 5.531], [5.158, 8.145, 8.295], [9.999, 6.95, 13.63], [9.211, 6.693, 12.233], [3.181, 1.092, 8.98], [9.334, 6.195, 14.918], [5.305, 6.587, 7.913], [0.825, 1.279, 11.968], [7.894, 6.068, 7.432], [5.233, 4.885, 11.222], [7.062, 10.428, 5.485], [6.388, 3.048, 9.293], [6.581, 5.103, 5.373], [7.075, 1.338, 7.683], [5.059, 8.904, 5.248], [7.426, 7.683, 5.412], [5.308, 8.524, 9.837], [2.824, 8.062, 11.654], [6.206, 0.576, 10.207], [7.673, 3.584, 10.091], [0.003, 4.905, 5.96], [1.467, 10.311, 6.71], [2.9, 5.617, 5.754], [6.392, 8.9, 7.553], [5.436, 4.038, 5.838], [6.762, 4.083, 11.391], [5.55, 6.236, 11.96], [8.608, 2.243, 10.238], [0.161, 3.307, 5.807], [8.515, 2.015, 5.634], [7.413, 9.017, 11.428], [1.673, 10.407, 12.124], [1.724, 4.675, 10.617], [3.034, 2.445, 9.851], [6.213, 2.477, 15.076], [6.071, 1.522, 8.896], [7.073, 1.446, 6.064], [10.377, 5.223, 7.559], [4.625, 1.343, 8.262], [3.629, 8.592, 5.918], [8.579, 4.847, 9.564], [6.535, 8.962, 5.914], [9.963, 1.967, 6.336], [4.356, 5.309, 8.178], [4.04, 3.87, 11.874], [9.2, 5.596, 5.239], [2.577, 3.45, 11.04], [3.14, 10.31, 9.963], [5.991, 9.556, 10.93], [9.494, 10.166, 9.069], [1.372, 5.433, 5.286], [4.016, 4.548, 5.167], [2.956, 5.472, 7.379], [5.168, 4.098, 7.453], [2.117, 0.875, 7.783], [4.841, 2.812, 14.26], [3.246, 7.139, 5.346], [9.157, 5.873, 8.412], [7.142, 3.901, 15.191], [4.509, 6.97, 23.719], [2.129, 3.973, 15.474], [1.012, 9.785, 23.674], [6.388, 9.873, 19.54], [4.522, 9.065, 20.073], [1.011, 3.165, 22.184], [4.512, 8.416, 22.197], [8.204, 5.261, 18.456], [6.263, 4.58, 21.703], [2.562, 4.309, 19.461], [7.077, 6.451, 16.386], [0.71, 0.37, 19.495], [4.51, 3.164, 22.187], [3.51, 0.478, 18.11], [0.665, 0.638, 16.045], [6.263, 9.83, 21.713], [1.01, 4.53, 23.659], [8.009, 9.784, 23.674], [8.013, 4.531, 23.66], [2.761, 4.578, 21.704], [8.353, 3.222, 20.099], [6.123, 9.07, 17.751], [2.654, 9.839, 19.533], [8.008, 1.726, 23.715], [10.08, 8.511, 17.771], [8.008, 6.971, 23.718], [4.31, 3.383, 19.972], [6.26, 5.826, 23.289], [9.731, 9.252, 19.562], [4.509, 1.724, 23.718], [1.011, 8.418, 22.2], [8.614, 5.103, 16.493], [10.471, 9.209, 15.892], [2.762, 2.05, 21.902], [9.761, 7.304, 21.908], [8.011, 8.417, 22.198], [9.76, 9.83, 21.718], [4.675, 2.164, 18.064], [6.26, 7.303, 21.906], [2.76, 9.831, 21.715], [9.76, 5.825, 23.29], [9.759, 0.583, 23.298], [2.76, 5.826, 23.289], [1.082, 8.4, 20.023], [9.859, 4.679, 19.382], [1.011, 1.726, 23.714], [9.758, 1.76, 19.638], [6.26, 0.579, 23.296], [5.834, 1.667, 16.404], [1.338, 7.113, 18.108], [2.888, 5.768, 18.079], [2.714, 8.565, 18.012], [0.86, 3.224, 20.117], [8.455, 9.494, 15.613], [8.488, 0.321, 19.205], [9.76, 2.051, 21.904], [4.515, 9.782, 23.671], [10.023, 2.913, 18.034], [4.512, 4.53, 23.66], [1.18, 7.537, 16.047], [0.967, 5.787, 19.725], [9.943, 3.612, 15.52], [6.785, 8.39, 15.919], [9.762, 4.578, 21.702], [6.259, 2.051, 21.903], [8.009, 3.166, 22.185], [2.761, 7.304, 21.907], [2.461, 2.987, 17.918], [0.916, 2.604, 16.532], [2.761, 0.581, 23.297], [7.958, 8.482, 20.098], [1.011, 6.971, 23.718], [1.906, 2.518, 12.238], [4.227, 9.413, 17.078], [8.87, 3.09, 13.721], [6.336, 4.529, 19.401], [7.328, 7.2, 12.202], [5.158, 4.044, 17.517], [4.264, 5.691, 14.752], [3.43, 4.103, 14.011], [6.736, 7.536, 14.0], [0.937, 6.188, 13.477], [10.164, 8.566, 13.9], [3.755, 4.95, 16.551], [1.046, 6.603, 11.289], [0.496, 1.379, 10.345], [0.88, 5.579, 15.4], [4.941, 8.932, 15.377], [7.085, 1.608, 13.928], [5.936, 1.254, 19.234], [10.493, 5.495, 17.363], [6.176, 5.714, 14.788], [4.346, 7.846, 13.508], [5.202, 1.538, 12.509], [8.405, 10.088, 13.374], [9.997, 1.33, 12.836]]}, "run_times": ["melt and quench of 2 cells with the learned potential PET-MAD, 64 runs (168 atoms): 3,122 to 6,261 s each on 4 vCPUs (AMD EPYC, Intel Xeon).", "r²SCAN relaxation, 127 runs (168 atoms): 114 to 1,164 s each on 16 vCPUs (AMD EPYC, Intel Xeon).", "HSE06 single point, 4 runs (168 atoms): 612 to 856 s each on 16 vCPUs (AMD EPYC, Intel Xeon)."]}